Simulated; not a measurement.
{"formula": "MgS2O7", "space_group": "P-1", "property": "lattice thermal conductivity", "of": {"temperature_K": 600}, "method": {"name": "the phonons' Boltzmann equation with three-phonon, four-phonon and isotope scattering, and wave-like tunnelling between branches, on forces from r²SCAN", "program": "The DFT code, phono3py 4.13 and FourPhonon 1.3, with our own scripts for the force constants", "known_error": "In our tests near 300 K, some in PBEsol, crystals that were too anharmonic for this method or had imaginary modes came out at 0.3 to 4 times the measured value."}, "notes": ["The crystal is taken as perfectly ordered, and any mixing of its elements on one kind of site, as in a solid solution, would usually lower the conductivity, and greatly if their masses differ widely.", "An element's sites are numbered in the order in which the structure lists them.", "Wavevectors q are in the reciprocal axes of the conventional cell.", "The remaining notes are on the crystal's structure and ground state.", "The gap in r²SCAN is typically 20 to 30% too narrow, by our tests."], "caution": "Some of these results are doubtful; see the notes after them.", "structure": {"cell": {"a": 4.912, "b": 6.978, "c": 8.241, "alpha": 92.39, "beta": 94.72, "gamma": 105.92}, "sites": [["Mg", "1a", 0, 0, 0], ["Mg", "1h", 0.5, 0.5, 0.5], ["S", "2i", 0.0032, 0.6427, 0.2661], ["S", "2i", 0.3689, 0.7506, 0.811], ["O", "2i", 0.0885, 0.8072, 0.1643], ["O", "2i", 0.1597, 0.3208, 0.6034], ["O", "2i", 0.159, 0.8596, 0.8199], ["O", "2i", 0.2175, 0.5245, 0.8624], ["O", "2i", 0.2308, 0.5571, 0.3155], ["O", "2i", 0.3969, 0.1894, 0.0633], ["O", "2i", 0.4464, 0.7294, 0.6469]], "relaxed_in": "r²SCAN", "starting_structure": "a calculated one from the Materials Project"}, "values": {"conductivity_W_per_m_K": null}, "ground_state": {"method": "r²SCAN", "program": "dft", "energy_above_hull_meV_per_atom": 0, "magnetic_order": "none"}, "notes_on_the_results": {"notes": ["The conductivity isn't settled, since the calculation gives its phonons a mean width of 8.7% of their frequencies, which is too wide for the method, whose limit is 8%. That width may be the method's error, since the crystal has stiff bonds, with phonons up to 1379 cm⁻¹, and where such bonds swing, as in a molecular ion, this method can overstate four-phonon scattering. Without four-phonon scattering, whose calculated rates are unsure once they are so high, the mean width would be 3.0%. The fitted force constants give no imaginary phonon.", "The solution itself came to 1.04 W/(m K), as a mean over directions. That and the figures below may be far off, and count as no values. In our tests, crystals that were too anharmonic mostly came out at 0.4 to 0.9 times their measured conductivities, but CuI at 4 times. The force constants were fitted to the forces in 142 randomly displaced supercells, with Born charges found by perturbation theory with r²SCAN.", "By direction, the solution came to 1.22 W/(m K) along a, 1.00 along b and 0.97 along c, and its principal values are 0.83, 0.98 and 1.31. The lowest lies 43° from b.", "The heat capacity is 2.57 MJ/(m³ K). In displacements as large as classical thermal motion's, the cubic forces are 17% of the harmonic ones. The strongest bonds set that figure, which says little of a loosely held atom. Over all the modes, most of which carry little heat, the phonons' widths are on average 8.7% of their frequencies, and would be 3.0% without four-phonon scattering. Four-phonon collisions make 53% of the scattering of those that carry the heat.", "Half of the heat is carried by phonons below 84 cm⁻¹, and nine tenths below 505, in a spectrum that reaches 1379 and whose widest gap runs from 833 to 1082. Half is carried by free paths of over 1.3 nm, in modes that hold 2.5% of the heat capacity. Half is carried by phonons that are faster than 2.4 km/s, and half by those that live longer than 0.66 ps. These medians follow whichever modes still carry the heat, so more scattering can raise them.", "By frequency, in steps of 100 cm⁻¹ from zero, the shares of the heat are 55, 20, 8, 6, 1, 3, 1 and 3%, with 3% above 800. By branch, counted from the lowest at each wavevector, the first 6 carry 18, 19, 10, 5, 3 and 3%, and the other 54 together 41%.", "These are the 8 modes with the largest shares of the heat on this mesh of 315 wavevectors, each with its number of equivalent wavevectors, its frequency, speed and lifetime, and their joint share: branch 3 at q = (1/9, −1/7, 0), ×2, 52 cm⁻¹, 5.4 km/s, 2.2 ps, 2.4%; branch 2 at q = (0, 1/7, 0), ×2, 25 cm⁻¹, 3.7 km/s, 5.1 ps, 2.4%; branch 1 at q = (1/9, 0, 0), ×2, 20 cm⁻¹, 3.1 km/s, 5.1 ps, 1.9%; branch 2 at q = (−1/9, 1/7, 1/5), ×2, 36 cm⁻¹, 3.2 km/s, 4.1 ps, 1.4%; branch 1 at q = (1/9, 0, −1/5), ×2, 34 cm⁻¹, 3.4 km/s, 3.3 ps, 1.4%; branch 1 at q = (1/9, −1/7, 0), ×2, 26 cm⁻¹, 3.1 km/s, 3.6 ps, 1.4%; branch 2 at q = (1/9, 0, −1/5), ×2, 37 cm⁻¹, 3.9 km/s, 2.3 ps, 1.3%; branch 3 at q = (1/9, 0, 0), ×2, 45 cm⁻¹, 5.6 km/s, 1.0 ps, 1.2%. The modes nearest Γ also stand for the longer waves that the mesh misses, so their shares, and those of the lowest frequencies, depend on the mesh. The four-phonon rates are sampled at random, so the lifetime and share of a mode that is scattered mostly that way can be far off.", "It would be 98% higher without four-phonon scattering, the same with one isotope of each element, and the same by relaxation times, which treat every collision as resisting the flow. Tunnelling between modes gives 56% of it, or 0.59 W/(m K), which is left out of the shares of the heat above. Our own correction for the longest sound waves, which phono3py's mesh samples poorly, gives 5% of the conductivity. In grains of 100 nm, whose walls scatter every phonon, it is 1.02 W/(m K), or 98% as much. Of the heat in those grains, tunnelling aside, half is carried below 89 cm⁻¹ and nine tenths below 549, and the lowest three branches carry 46%. With the bulk crystal's tunnelling, the conductivity within such a grain is 1.20 W/(m K) along a, 0.98 along b and 0.96 along c. Tunnelling isn't calculated again for the mean values without four-phonon scattering, with one isotope of each element and in grains, but is held at 0.59 W/(m K).", "By the fitted force constants, the lowest optical mode at Γ is 61 cm⁻¹, with 77% of its kinetic energy on O (29% on O2 and 24% on O5) and 23% on S (13% on S1 and 11% on S2); and the lowest mode of the waves that double the cell, at q = (0, 1/2, 1/2), is 40 cm⁻¹, with 58% of its kinetic energy on O (13% on O7 and 11% on O5), 24% on S (14% on S2) and 18% on Mg (11% on Mg2).", "At 600 K its phonons are strongly damped. Heat then also shifts their frequencies, which is left out, and can change the value by a third or more. The widths and the four-phonon share may be too high, and the conductivity too low, since the crystal has stiff bonds, with phonons up to 1379 cm⁻¹, and where such bonds swing, as in a molecular ion, this method can overstate four-phonon scattering.", "A separate calculation of its harmonic spectrum, by frozen waves, found no imaginary mode at its own wavevectors."]}, "run_times": {"this_property": ["Drawing of randomly displaced supercells: 3 s on 4 vCPUs (Intel Xeon).", "r²SCAN single point, 130 runs: from 6 s (60 atoms, 6 k-points) to 24 s (100 atoms, 4 k-points) on 16 vCPUs, summing to 26 min.", "r²SCAN single point, 16 runs (60 atoms, 4 k-points): 14 to 19 s each on 4 vCPUs (AMD EPYC), summing to 4.4 min.", "r²SCAN DFPT permittivity and Born charges with their ground state (20 atoms, 40 k-points, further k-points of its own for the field's response): 28 s on 16 vCPUs (Intel Xeon).", "phono3py and FourPhonon, phonon Boltzmann transport with three-phonon scattering and randomly sampled four-phonon processes, after a fit of force constants to given forces (20 atoms, 315 three-phonon q-points): 14 min on 16 vCPUs (Intel Xeon).", "Together these used 11 vCPU-hours."]}}